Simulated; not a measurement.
{"formula": "CaAgGa2", "space_group": "Cmcm", "property": "optical response and colour of a metal", "method": {"name": "r²SCAN", "program": "dft", "known_error": "In our tests on 21 metals, its reflectance near 633 nm missed the measured one by 4 percentage points in the median, but by 19 to 28 in copper, TiN and AuAl₂, and in an earlier test by 38 in VN."}, "notes": ["The spectrum is that of independent particles, without local fields or spin–orbit coupling. The free electrons' damping isn't calculated, but taken as 0.1 eV. The transitions between bands are smeared by 0.1 eV, and their lifetimes, which would smooth peaks and dips, are left out.", "A reflectance is a flat surface's at normal incidence, and the colour is that of its mirror reflection in daylight. They and ε are means over polarisations. The film is free-standing and has that mean ε, and the sunlight is AM1.5G. The sphere is far smaller than the wavelength, and a value for a range is a mean over photon energy.", "r²SCAN puts the filled d bands of Ag too high, so any transitions from them begin too low, in a true metal by some tenths of an eV.", "The lowest plasmon is taken as the first energy at which ε₁ rises through zero with an ε₂ under 2, or under 5 if that zero is sharp. The strongest peak of energy loss can lie far higher. Over 8 eV ε₁ often grazes zero, so the plasmon can be many eV wide, and another zero could have counted. Its energy hasn't been tested against measurement."], "caution": "The crystal's structure or ground state is in some doubt; see the notes after the results.", "values": {"unscreened_plasma_energy_of_free_electrons_eV": 4.68, "least_unscreened_plasma_energy_over_polarisations_eV": 4.48, "polarisation_of_plasmon_and_onset": "none, as they are those of the mean ε", "lowest_plasmon_eV": 12.4, "interband_onset_eV": null, "reflectance_percent": {"450 nm": 57, "550 nm": 61, "633 nm": 61, "650 nm": 61}, "permittivity_at_633_nm": {"ε1": -6.1, "ε2": 20}, "interband_ε2": {"0.5 eV": 35, "0.75 eV": 42, "1 eV": 42, "1.25 eV": 28, "1.5 eV": 28, "2 eV": 19, "3 eV": 12, "5 eV": 5.1}, "plasmonic_quality_−ε1/ε2_at_633_nm": 0.31, "colour_CIELAB": {"L*": 82, "a*": 0, "b*": 4, "C*": 4}, "sunlight_absorbed_by_an_opaque_piece_percent": 38, "daylight_through_a_10_nm_film_percent": 24, "width_of_hyperbolic_range_eV": 0.0, "absorption_of_a_small_sphere_in_water_um2_per_um3": {"400 to 700 nm": 16, "700 to 1350 nm": 4.9}, "mean_interband_ε2_from_800_to_2500_nm": 35}, "structure": {"cell": {"a": 4.576, "b": 10.323, "c": 6.765}, "sites": [["Ca", "4c", 0, 0.0937, 0.25], ["Ag", "4c", 0, 0.7974, 0.25], ["Ga", "8f", 0, 0.38, 0.0598]], "relaxed_in": "r²SCAN", "starting_structure": "a calculated one from the Open Quantum Materials Database"}, "ground_state": {"method": "r²SCAN", "program": "dft", "energy_above_hull_meV_per_atom": 32, "magnetic_order": "none"}, "notes_on_the_results": {"notes": ["The free electrons' plasma energy is 4.68 eV (4.7 along a, 4.9 along b and 4.5 along c). With the transitions between bands, the lowest plasmon lies at 12.40 eV, where the mean ε₁ rises through zero and ε₂, with the free electrons' part, is 0.57.", "Up to 8 eV, the mean ε₂ of the transitions between bands has a local peak of 43 at 0.9 eV. It is already over 1 at 0.3 eV, the lowest energy that is looked at, so no onset is given. A clear window, in which it stays under 1 just above the plasmon, is looked for only where the plasmon lies under 5 eV.", "At 633 nm, by axis, ε is 8.4 + 17i along a, −16 + 21i along b and −10 + 21i along c. Depending on the polarisation, it reflects 46% along a, 72% along b and 66% along c, a contrast of 26 points.", "The absorption of a small sphere of it in water has no strong, clear peak between 0.5 and 5 eV, but rises to 107 μm² per μm³ by 5 eV. The sphere's plasmon needs ε₁ near −3.5 and a small ε₂.", "From 1.15 eV to 2.67 eV, ε₁ is negative for one polarisation and positive for another, and that is the widest of several such stretches. But to count as hyperbolic it has to be larger in size than ε₂ in both, and no such range is 0.05 eV wide. Within that stretch it comes nearest at 2.04 eV, where ε is 9.1 + 18i along a, −16 + 19i along b and −11 + 19i along c.", "The remaining notes are on the crystal's structure and ground state.", "Another structure of this formula, one built by analogy with a form of LiCaGa₂, in space group Pnma, lies 28 meV per atom below the crystal."]}, "run_times": {"this_property": ["r²SCAN single point with independent-particle optics (8 atoms, 480 k-points, 240-point k-mesh for the optics, 113 bands, k·p interpolation between the k-points): 2.1 min on 4 vCPUs (Intel Xeon)."]}}